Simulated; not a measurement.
{"title": "A matched pair for the selective deposition of Ru: Ru(C₆H₆)(chd), with SiMe₂(NMe₂)₂ as the inhibitor, on Ru(0001) and on SiOCH", "precursor": "Ru(C₆H₆)(chd) [(benzene)(1,3-cyclohexadiene)ruthenium]", "inhibitor": "SiMe₂(NMe₂)₂ [bis(dimethylamino)dimethylsilane]", "co-reactant": "H₂ [hydrogen]", "series": ["Selective deposition: each precursor, after SiMe₂(NMe₂)₂ [bis(dimethylamino)dimethylsilane], on two surfaces. The first is bare Ru(0001), and the second is methylated amorphous SiO₂ (a model of SiOCH), with 2.8 Si–CH₃ and 1.4 OH per nm²", "Selective deposition: Ru(C₆H₆)(chd) [(benzene)(1,3-cyclohexadiene)ruthenium], after each inhibitor, on two surfaces. The first is bare Ru(0001), and the second is methylated amorphous SiO₂ (a model of SiOCH), with 2.8 Si–CH₃ and 1.4 OH per nm²"], "method": "Plane-wave PAW DFT, on periodic slabs. Learned potentials quenched any glass and proposed the poses and paths, and r²SCAN+rVV10 refined the lowest, so it gives the structures, bond lengths and charges. The other functionals' energies are single points on those structures, with hybrids only where the slab has a gap. A lower pose or path may exist, and only a few sorts of first reaction were searched. On a layer those were up to three sorts at what is left of the surface, and one attack on the inhibitor.", "known_errors": "Such calculations failed our test of whether they predict a measured selectivity. A kinetic rule, which we fixed beforehand, turned their energies into a call of growth on one surface, on the other, or with no selectivity. It was right for 22 of 50 published cases (44%), where always saying “no selectivity” is right for 25. Of the 25 selective cases it got 6 and had 3 backwards, and it called 9 of the other 25 selective. Where all the functionals agreed it was right for 19 of 38. On 24 further cases it got 11, as does that same guess. This tests the slabs, the energies and that rule together, and says nothing of any one energy's accuracy. The simpler comparisons of rates that are given here weren't tested themselves, and neither they nor the methods' agreement should be read as a forecast of whether or where a film grows. Each surface is one small, ideal patch, which is taken to stay as it is. A rate is that of the most reactive site that was found, however scarce, so a face with few such sites can seem as reactive as one with many. Steps, grain boundaries, dirt, later reactions, the precursor's decomposition in the gas and the growth of nuclei are left out, so a ratio of first steps' rates isn't a film's selectivity. This method's transition states missed our check against measurements: r²SCAN+rVV10 put 18 of 19, mostly of small molecules on silicon and metals, lower against the gas than experiments do, and was off by 0.38 eV on average (76% of their mean size, or 3.7 decades in a rate at 250 °C), and rev-vdW-DF2 by 0.30 eV (59%). A second check judged r²SCAN+rVV10's mean errors by pass marks that we fixed beforehand. Its measurements are mostly of small molecules, and its desorptions mostly of weakly bound ones, near 200 K. The 55 free-energy barriers to desorption from metals were 22% off, mostly too high, which passes, but is no better than guessing one value for all (rev-vdW-DF2 was 30% off, mostly too low, and misses). Without Au and Ag r²SCAN+rVV10's error is 32%, which would miss. The 31 on bare oxides and graphite were 18% off, which passes (rev-vdW-DF2 was 29% off, and misses). The 20 prefactors of desorption were 1.5 decades off, mostly too high, which only just passes, but is no better than guessing one value for all. The 16 free-energy barriers to a first reaction on metals were 26% off, mostly too low, which misses (rev-vdW-DF2 was 26% off, mostly too low, and misses). The 14 free-energy barriers to a layer's decomposition on metals were 51% off, mostly too high, which misses, and is no better than guessing one value for all (rev-vdW-DF2 was 50% off, and misses). The worst was four times too high, in a perfect layer that left its fragments no free site, and 3 more layers gave no value. The 10 chances that a precursor reacts at a collision were 4.2 decades off, too high in 8, which misses, and is no better than guessing one value for all (rev-vdW-DF2 was 4.0 decades off, too high in 8, and misses). About half of those references are our estimates from the dose that saturates a face, whereas the calculation is for its best site. The 12 chances that H₂ or CH₄ reacts at a collision with a metal were 1.6 decades off, too high in 12, which passes (rev-vdW-DF2 was 1.0 decades off, too high in 10, and passes). The 43 full layers' densities were 27% off, which misses. On metals the outcome was right for 42 of 43 molecules that react on heating, and 18 of 27 that leave whole, which misses. Another 5 of its slowest cases hadn't ended. No rate was checked for a precursor of Mo, Ru or Hf, on a native oxide, or for any precursor on a layer. The SiOCH slab may not be in its lowest form. ", "definitions": "Energies are electronic ones, in eV, with no zero-point term. A binding energy, a top and a reaction energy count from the surface and the molecule apart, and are negative where they lie lower. A reaction's top is its highest saddle, or what stands in for one, and its products may lie higher still. Its barrier is that top above the whole molecule's bound state, as it's given. No barrier was searched between that state and the gas or a path's start, so the desorption barrier is taken as the binding's size. A reaction's values are those of the site where its path was followed, and its product may lie lower at another. A table of the fastest reaction's rates takes each method's own fastest at each temperature. But on a layer each reaction's way in from the gas was followed too, and gives the top where it's the harder step. A layer's loss counts from the intact layer, with any co-reactant apart. It's that of one of the better-held molecules, so a weaker one may go sooner, and the last ones later. A method that has no value for it is given r²SCAN+rVV10's in the fates. Those and the uptakes are a freshly dosed layer's, before any co-reactant. A star marks what is bound to the surface, and ·H a molecule or ligand that has taken up a hydrogen.", "rates": {"about": "Rates are by transition-state theory, from each named method's energies on r²SCAN+rVV10's structures, with a value for each temperature. The spread is the range of the methods' logarithms. rev-vdW-DF2 and optB88-vdW are close kin, so their agreement shows little. Gases are ideal, with their translation, rigid rotation, symmetry number and spin. Calculated vibrations are r²SCAN+rVV10's harmonic ones, of the whole molecule and of the surface's light atoms that it engages. A small imaginary one counts as real, and any under 50 cm⁻¹ is raised to that. Estimated vibrations come from a rule of ours, which turns a gas's rigid motions into soft vibrations and is fitted to calculated ones, so their prefactors are only typical ones. On 919 calculated states, most of them outside that fit, it misses the free energy's thermal part by 12% on average (about 13-fold in a rate at 280 °C), and by far more with bulky ligands, so it's shifted to match a like calculated state where there is one. For a bulky precursor that is bonded or reacting on an insulator's layer, that shift instead comes from fits of ours to how tightly its structure is held, made on about 4,000 calculated states. With each face left out in turn, they miss those states' thermal part by 5% on average (about threefold in a rate at 250 °C). They're less sure in the most crowded states, and at a top that is no saddle. On a conductor's layer the same fits are used, and are less sure, since they were made on insulators. They're corrected there by half of their mean miss on the clean face, for that precursor or else for others. Every site is taken to cover 0.2 nm², to match the calculated one, to ignore its neighbours and to trap each molecule that strikes it while it's empty. Desorption follows from that by detailed balance. “At once” marks a constant over kT/h, about 10¹³ s⁻¹, where this theory fails and no spread is given. A reaction's rate is how fast an unreacted site is converted for good, if that were its only reaction. A product can fall back until its by-product leaves, or until a further step uses it up, which is assumed to take a second. Only the time that a site spends unreacted is counted, so a rate can exceed that step's. A layer's group that leaves as a molecule counts as lost only once it's in the gas. An H atom that splits off an arriving molecule on a metal is assumed not to return. The rate includes the wait for a molecule, so it can't exceed the collisions, and methods that all reach that limit may still differ on the barrier. Tunnelling, other conformers and a weakly bound molecule's free gliding are left out, so the spread isn't the whole error. These are single steps on an ideal face, and not rates of growth.", "celsius": [150, 250, 350], "pressures_Pa": {"precursor": 10, "inhibitor": 100, "co-reactant": 100}}, "surfaces": {"Ru(0001)": {"is": "bare Ru(0001)", "work_function_eV": {"r²SCAN+rVV10": 5.15}}, "SiOCH": {"is": "methylated amorphous SiO₂ (a model of SiOCH), with 2.8 Si–CH₃ and 1.4 OH per nm²", "note": "This is one patch of 1.5 nm² of one glass, whose sites differ from each other and from other patches'. It has strained small rings, and hollows about 5 Å deep. Its methyls are all on top, where a real low-k film also has them inside, and often pores.", "slab's_band_edges_from_the_vacuum_eV": {"r²SCAN+rVV10": {"highest_filled": -7.73, "lowest_empty": -1.43}, "HSE06-D3(BJ)": {"highest_filled": -8.57, "lowest_empty": -1.24}}}}, "precursor_on_the_clean_surfaces": {"Ru(0001)": {"cell": "1.01 nm², 64 atoms before the gas, 3×3 k-points and 510 eV", "doubts": ["Some of these results are doubtful; see the notes after them."], "whole_molecule": {"shortest_distances_Å": {"its Ru to the face's Ru": 2.24, "its C to the face's Ru": 2.18}, "its_most_stretched_bond": "Ru–C, by 113%", "bader_charge_of_the_bound_molecule_e": -0.78, "binding_energy_eV": {"r²SCAN+rVV10": -4.02, "rev-vdW-DF2": -3.43, "optB88-vdW": -3.23, "spread": "0.79 eV (20%)"}, "vibrations": "calculated", "desorption": {"log10_prefactor_per_second_at_250_C": 19.8, "log10_rate_constant_per_second": {"r²SCAN+rVV10": [-29.0, -19.7, -13.3], "rev-vdW-DF2": [-21.9, -13.9, -8.5], "optB88-vdW": [-19.6, -12.0, -6.9], "spread": [9.4, 7.7, 6.4]}}}, "fastest_reaction_by_r²SCAN+rVV10_at_250_C": {"equation": "Ru(C₆H₆)(chd) → C₁₂H₁₃Ru* + H*, by C–H scission", "doubts": ["Its top is the highest structure on the lowest way through all that DFT's search calculated, and may be no true saddle.", "Some of these results are doubtful; see the notes after them."], "sort": "scission of one of its C–H bonds", "lengths_at_its_top_Å": {"C–H, parting": 1.62}, "bader_charge_of_the_gas's_atoms_at_its_end_e": -1.18, "barrier_eV": {"r²SCAN+rVV10": 0.5, "rev-vdW-DF2": 0.48, "optB88-vdW": 0.54, "spread": "0.06 eV (12%)"}, "reaction_energy_eV": {"r²SCAN+rVV10": -4.11, "rev-vdW-DF2": -3.49, "optB88-vdW": -3.22, "spread": "0.89 eV (22%)"}, "vibrations": "calculated", "log10_prefactor_per_second_at_250_C": 13.5, "notes_on_the_results": {"doubts": ["An approximate top stands in for its transition state, so its rate is rough. By r²SCAN+rVV10 at 250 °C its H could return within a second, so its rate holds only if that H is carried off.", "On its path the molecule comes near its periodic image, so the values include that contact."]}}, "log10_rate_of_the_fastest_reaction_per_site_per_second": {"r²SCAN+rVV10": [4.2, 4.2, 4.1], "rev-vdW-DF2": [4.2, 4.2, 4.1], "optB88-vdW": [4.2, 4.2, 4.1], "spread": [0.0, 0.0, 0.0]}, "other_reactions": [{"equation": "Ru(C₆H₆)(chd) → Ru(chd)* + C₆H₆*", "doubts": ["Some of these results are doubtful; see the notes after them."], "r²SCAN+rVV10": {"reaction_energy_eV": -4.12}, "notes_on_the_results": {"doubts": ["At 250 °C its product mostly falls back.", "One of its bonds parts where no saddle was located, so its saddle is that of another stage.", "On its path the molecule comes near its periodic image, so the values include that contact."]}}], "notes_on_the_results": {"doubts": ["The bound molecule comes within 2.1 Å of its periodic image, so its energy includes that contact.", "The bound molecule has a bond far longer than in the gas (Ru–C, by 113%), so it's only loosely called whole. Its binding, and the barriers that count from it, are those of a molecule that has already opened or partly come apart."]}}}, "inhibitor_on_the_clean_surfaces": {"Ru(0001)": {"cell": "1.01 nm², 64 atoms before the gas, 3×3 k-points and 510 eV", "whole_molecule": {"shortest_distances_Å": {"its N to the face's Ru": 2.3}, "its_most_stretched_bond": "Si–N, by 4%", "bader_charge_of_the_bound_molecule_e": 0.05, "binding_energy_eV": {"r²SCAN+rVV10": -2.08, "rev-vdW-DF2": -1.63, "optB88-vdW": -1.66, "spread": "0.45 eV (22%)"}, "vibrations": "calculated", "desorption": {"log10_prefactor_per_second_at_250_C": 20.5, "log10_rate_constant_per_second": {"r²SCAN+rVV10": [-3.6, 1.0, 4.1], "rev-vdW-DF2": [1.7, 5.3, 7.8], "optB88-vdW": [1.4, 5.0, 7.5], "spread": [5.3, 4.3, 3.7]}}}, "fastest_reaction_by_r²SCAN+rVV10_at_250_C": {"equation": "SiMe₂(NMe₂)₂ → C₆H₁₇N₂Si* + H*, by C–H scission", "doubts": ["Some of these results are doubtful; see the notes after them."], "sort": "scission of one of its C–H bonds", "lengths_at_its_top_Å": {"C–H, parting": 1.42}, "bader_charge_of_the_gas's_atoms_at_its_end_e": -0.55, "barrier_eV": {"r²SCAN+rVV10": 0.23, "rev-vdW-DF2": 0.26, "optB88-vdW": 0.39, "spread": "0.16 eV (70%)"}, "top_eV": {"r²SCAN+rVV10": -1.84, "rev-vdW-DF2": -1.37, "optB88-vdW": -1.27, "spread": "0.57 eV (31%)"}, "reaction_energy_eV": {"r²SCAN+rVV10": -2.75, "rev-vdW-DF2": -2.23, "optB88-vdW": -2.15, "spread": "0.60 eV (22%)"}, "vibrations": "calculated", "log10_prefactor_per_second_at_250_C": 12.3, "notes_on_the_results": {"doubts": ["Its reaction energy is that of a lower form of the product, to which no way was calculated."]}}, "log10_rate_of_the_fastest_reaction_per_site_per_second": {"r²SCAN+rVV10": [5.3, 5.3, 5.2], "rev-vdW-DF2": [5.3, 5.3, 5.2], "optB88-vdW": [5.3, 5.3, 5.2], "spread": [0.0, 0.0, 0.0]}, "other_reactions": [{"equation": "SiMe₂(NMe₂)₂ → SiMe₂(NMe₂)* + NMe₂*", "r²SCAN+rVV10": {"reaction_energy_eV": -2.41}, "notes_on_the_results": {"doubts": ["At 250 °C its product mostly falls back."]}}]}, "SiOCH": {"cell": "1.45 nm², 109 atoms before the gas, 1×1 k-points and 540 eV", "whole_molecule": {"shortest_distances_Å": {"its N to the face's H": 1.6}, "bader_charge_of_the_bound_molecule_e": 0.1, "binding_energy_eV": {"r²SCAN+rVV10": -0.92, "rev-vdW-DF2": -0.86, "optB88-vdW": -1.1, "HSE06-D3(BJ)": -0.95, "ωB97M-V": -0.9, "spread": "0.24 eV (26%)"}, "vibrations": "calculated", "desorption": {"log10_prefactor_per_second_at_250_C": 18.3, "log10_rate_constant_per_second": {"r²SCAN+rVV10": [8.5, 10.4, 11.6], "rev-vdW-DF2": [9.1, 10.8, 12.0], "optB88-vdW": [6.3, 8.6, 10.1], "HSE06-D3(BJ)": [8.0, 10.0, 11.3], "ωB97M-V": [8.6, 10.5, 11.7], "spread": [2.8, 2.2, 1.9]}}}, "fastest_reaction_by_r²SCAN+rVV10_at_250_C": {"equation": "O–H* + SiMe₂(NMe₂)₂ → O–SiMe₂(NMe₂)* + HNMe₂", "sort": "exchange of its NMe₂ with the face's O–H", "lengths_at_its_top_Å": {"O–H, parting": 1.72, "H–N, forming": 1.04, "Si–O, forming": 2.26}, "barrier_eV": {"r²SCAN+rVV10": 0.56, "rev-vdW-DF2": 0.56, "optB88-vdW": 0.52, "HSE06-D3(BJ)": 0.6, "ωB97M-V": 0.48, "spread": "0.12 eV (21%)"}, "top_eV": {"r²SCAN+rVV10": -0.36, "rev-vdW-DF2": -0.31, "optB88-vdW": -0.58, "HSE06-D3(BJ)": -0.35, "ωB97M-V": -0.42, "spread": "0.27 eV (75%)"}, "reaction_energy_with_the_by_product_in_the_gas_eV": {"r²SCAN+rVV10": -1.1, "rev-vdW-DF2": -1.01, "optB88-vdW": -1.2, "HSE06-D3(BJ)": -1.18, "ωB97M-V": -1.14, "spread": "0.19 eV (17%)"}, "desorption_barrier_of_the_by_product_eV": {"r²SCAN+rVV10": 0.42, "rev-vdW-DF2": 0.39, "optB88-vdW": 0.57, "HSE06-D3(BJ)": 0.47, "ωB97M-V": 0.46, "spread": "0.18 eV (43%)"}, "vibrations": "calculated", "log10_prefactor_per_second_at_250_C": 11.1}, "log10_rate_of_the_fastest_reaction_per_site_per_second": {"r²SCAN+rVV10": [0.3, -0.2, -0.5], "rev-vdW-DF2": [-0.3, -0.6, -0.9], "optB88-vdW": [2.9, 2.0, 1.3], "HSE06-D3(BJ)": [0.3, -0.2, -0.5], "ωB97M-V": [1.1, 0.5, 0.1], "spread": [3.2, 2.6, 2.2]}}}, "inhibitor_layers": {"Ru(0001)": {"form": "a layer of SiC₆H₁₇N₂ from SiMe₂(NMe₂)₂, held by C–Ru and N–Ru bonds (SiMe₂(NMe₂)₂ → SiC₆H₁₇N₂* + ½ H₂)", "molecules_in_the_cell": 3, "molecules_per_nm2": 1.9, "height_Å": 5.5, "bonds_to_the_face": {"C–Ru": {"for_each_molecule": 1.7, "mean_Å": 2.22}, "N–Ru": {"for_each_molecule": 1.3, "mean_Å": 2.29}}, "share_of_the_face_hidden_from_above": 0.93, "widest_opening_from_above_Å": 1.3, "widest_opening_with_one_missing_Å": 5.4, "energy_of_adding_the_first_eV": {"r²SCAN+rVV10": -2.2, "rev-vdW-DF2": -1.79, "optB88-vdW": -1.77, "spread": "0.43 eV (20%)"}, "loss_by_heat": {"equation": "C₆H₁₇N₂Si* → CH₂* + C₅H₁₅N₂Si*", "doubts": ["Only the scission of one of each molecule's Si–C bonds was searched. Its other bonds may part far sooner.", "Some of these results are doubtful; see the notes after them."], "top_eV": {"r²SCAN+rVV10": 0.22, "rev-vdW-DF2": 0.22, "optB88-vdW": 0.38, "spread": "0.16 eV (73%)"}, "reaction_energy_eV": {"r²SCAN+rVV10": -0.59, "rev-vdW-DF2": -0.53, "optB88-vdW": -0.32, "spread": "0.27 eV (46%)"}, "vibrations": "calculated and estimated", "log10_rate_of_crossing_its_top_per_molecule_per_second": {"r²SCAN+rVV10": [10.8, 11.1, 11.4], "rev-vdW-DF2": [10.8, 11.2, 11.4], "optB88-vdW": [8.9, 9.6, 10.1], "spread": [1.9, 1.6, 1.3]}, "notes_on_the_results": {"doubts": ["By r²SCAN+rVV10 at 250 °C its product mostly falls back, so its rate of crossing is an upper limit on its decomposing by this path.", "In C₆H₁₇N₂Si* → CH₂* + C₅H₁₅N₂Si* nothing was followed to the gas. Its products were reached by no joined path, and may still lie far above their lowest places. So the molecule may decompose nearly as fast as it crosses that top.", "Its reaction energy is that of a lower form of the product, to which no way was calculated."]}}, "loss_by_H₂": {"equation": "C₆H₁₇N₂Si* + H₂ → SiMe₂(NMe₂)₂ + H*", "doubts": ["Some of these results are doubtful; see the notes after them."], "top_eV": {"r²SCAN+rVV10": 0.23, "rev-vdW-DF2": 0.31, "optB88-vdW": 0.35, "spread": "0.12 eV (52%)"}, "reaction_energy_with_the_by_product_in_the_gas_eV": {"r²SCAN+rVV10": 0.63, "rev-vdW-DF2": 0.38, "optB88-vdW": 0.56, "spread": "0.25 eV (40%)"}, "vibrations": "calculated", "log10_rate_per_molecule_per_second": {"r²SCAN+rVV10": [0.7, 1.6, 2.1], "rev-vdW-DF2": [0.1, 0.9, 1.4], "optB88-vdW": [-0.5, 0.5, 1.1], "spread": [1.2, 1.1, 1.0]}, "notes_on_the_results": {"doubts": ["The layer is crowded, in that its weakest molecule gains 1.4 eV less than a lone one in r²SCAN+rVV10. Any one molecule's loss can relieve that, so a fast loss may only thin the layer."]}}}, "SiOCH": {"form": "a layer of SiC₄H₁₂N from SiMe₂(NMe₂)₂, held by Si–O bonds, in place of some of the face's H (SiMe₂(NMe₂)₂ + H* → SiC₄H₁₂N* + C₂H₇N)", "doubts": ["Some of these results are doubtful; see the notes after them."], "molecules_in_the_cell": 1, "molecules_per_nm2": 0.7, "height_Å": 3.2, "bonds_to_the_face": {"Si–O": {"for_each_molecule": 1.0, "mean_Å": 1.64}}, "share_of_the_face_hidden_from_above": 0.26, "widest_opening_from_above_Å": 9.1, "face's_protons_left_in_the_cell": {"O–H": 1}, "energy_of_adding_the_first_eV": {"r²SCAN+rVV10": -1.12, "rev-vdW-DF2": -1.04, "optB88-vdW": -1.25, "HSE06-D3(BJ)": -1.21, "ωB97M-V": -1.17, "spread": "0.21 eV (19%)"}, "loss_by_H₂": {"equation": "C₄H₁₂NSi* + H₂ → C₄H₁₃NSi + H*", "top_eV": {"r²SCAN+rVV10": 2.5, "rev-vdW-DF2": 2.39, "optB88-vdW": 2.48, "HSE06-D3(BJ)": 2.52, "ωB97M-V": 2.64, "spread": "0.25 eV (10%)"}, "reaction_energy_with_the_by_product_in_the_gas_eV": {"r²SCAN+rVV10": 1.63, "rev-vdW-DF2": 1.53, "optB88-vdW": 1.8, "HSE06-D3(BJ)": 1.63, "ωB97M-V": 1.66, "spread": "0.27 eV (17%)"}, "vibrations": "calculated", "log10_rate_per_molecule_per_second": {"r²SCAN+rVV10": [-27.3, -21.5, -17.5], "rev-vdW-DF2": [-25.9, -20.4, -16.6], "optB88-vdW": [-27.0, -21.2, -17.3], "HSE06-D3(BJ)": [-27.5, -21.6, -17.6], "ωB97M-V": [-28.9, -22.8, -18.6], "spread": [3.0, 2.4, 2.0]}}, "notes_on_the_results": {"doubts": ["The layer that we call full hides 26% of the face, not counting the face's own groups, and has an opening 9.1 Å wide. One more molecule can be added, and only our criterion on its energy stops the layer there."]}}}, "precursor_on_a_full_layer": {"Ru(0001)": {"note": "These take the layer as given, though r²SCAN+rVV10 doesn't show it to stay at 150 or 250 or 350 °C.", "cell": "1.57 nm², with 178 atoms in the slab and its layer, 2×2 k-points and a cutoff of 510 eV", "whole_molecule": {"shortest_distances_Å": {"its C to an inhibitor's H": 2.51}, "height_of_its_Ru_above_the_undisturbed_layer's_highest_heavy_atom_Å": 1.6, "bader_charge_of_the_bound_molecule_e": -0.01, "binding_energy_eV": {"r²SCAN+rVV10": -0.78, "rev-vdW-DF2": -0.65, "optB88-vdW": -0.9, "spread": "0.25 eV (32%)"}, "vibrations": "estimated", "desorption": {"log10_prefactor_per_second_at_250_C": 17.9, "log10_rate_constant_per_second": {"r²SCAN+rVV10": [9.9, 11.5, 12.5], "rev-vdW-DF2": [11.5, 12.8, "at once"], "optB88-vdW": [8.5, 10.3, 11.5], "spread": [3.0, 2.5, null]}}}, "fastest_reaction_by_r²SCAN+rVV10_at_250_C": {"equation": "Ru(C₆H₆)(chd) → C₁₂H₁₃Ru* + H*, by C–H scission", "doubts": ["Some of these results are doubtful; see the notes after them."], "sort": "scission of one of its C–H bonds", "lengths_at_its_top_Å": {"C–H, parting": 1.54}, "barrier_eV": {"r²SCAN+rVV10": 0.95, "rev-vdW-DF2": 1.07, "optB88-vdW": 1.25, "spread": "0.30 eV (32%)"}, "top_eV": {"r²SCAN+rVV10": 0.17, "rev-vdW-DF2": 0.43, "optB88-vdW": 0.35, "spread": "0.26 eV (153%)"}, "reaction_energy_eV": {"r²SCAN+rVV10": -0.66, "rev-vdW-DF2": -0.35, "optB88-vdW": -0.37, "spread": "0.31 eV (47%)"}, "vibrations": "estimated", "log10_prefactor_per_second_at_250_C": 11.3, "notes_on_the_results": {"doubts": ["By r²SCAN+rVV10 at 250 °C its H could return within a second, so its rate holds only if that H is carried off.", "Its saddle wasn't followed down to the reactants and the products.", "The search moved inhibitors by up to 2.6 Å across the face, and the energies include that. No barrier to those moves was calculated, so the layer may block more than this shows."]}}, "log10_rate_of_the_fastest_reaction_per_site_per_second": {"r²SCAN+rVV10": [-3.4, -3.3, -3.2], "rev-vdW-DF2": [-6.4, -5.7, -5.2], "optB88-vdW": [-5.5, -5.0, -4.6], "spread": [3.0, 2.4, 2.0]}}, "SiOCH": {"cell": "1.45 nm², with 126 atoms in the slab and its layer, 1×1 k-points and a cutoff of 540 eV", "not_searched": ["The clean face's reaction Ru(C₆H₆)(chd) → Ru(C₆H₆)* + chd, with further changes of bonds wasn't searched here.", "The clean face's reaction O–H* + Ru(C₆H₆)(chd) → O–Ru(chd)(C₆H₆·H)* wasn't searched here."], "whole_molecule": {"shortest_distances_Å": {"its H to the face's Si": 2.93}, "height_of_its_Ru_above_the_undisturbed_layer's_highest_heavy_atom_Å": 0.1, "bader_charge_of_the_bound_molecule_e": 0.01, "binding_energy_eV": {"r²SCAN+rVV10": -0.67, "rev-vdW-DF2": -0.61, "optB88-vdW": -0.89, "HSE06-D3(BJ)": -0.77, "ωB97M-V": -0.77, "spread": "0.28 eV (42%)"}, "vibrations": "estimated", "desorption": {"log10_prefactor_per_second_at_250_C": 17.9, "log10_rate_constant_per_second": {"r²SCAN+rVV10": [11.3, 12.6, "at once"], "rev-vdW-DF2": [12.0, "at once", "at once"], "optB88-vdW": [8.6, 10.4, 11.6], "HSE06-D3(BJ)": [10.1, 11.6, 12.6], "ωB97M-V": [10.1, 11.6, 12.6], "spread": [3.4, null, null]}}}, "fastest_reaction_by_r²SCAN+rVV10_at_250_C": {"equation": "O–H* + Ru(C₆H₆)(chd) → O–Ru(C₆H₆)(chd·H)*", "sort": "addition of the face's O–H to its chd ligand and its Ru", "lengths_at_its_top_Å": {"O–H, parting": 1.36, "H–C, forming": 1.49, "Ru–O, forming": 2.24}, "barrier_eV": {"r²SCAN+rVV10": 2.17, "rev-vdW-DF2": 2.17, "optB88-vdW": 2.02, "HSE06-D3(BJ)": 2.27, "ωB97M-V": 2.4, "spread": "0.38 eV (18%)"}, "top_eV": {"r²SCAN+rVV10": 1.5, "rev-vdW-DF2": 1.56, "optB88-vdW": 1.13, "HSE06-D3(BJ)": 1.5, "ωB97M-V": 1.63, "spread": "0.50 eV (33%)"}, "reaction_energy_eV": {"r²SCAN+rVV10": -0.18, "rev-vdW-DF2": -0.04, "optB88-vdW": -0.48, "HSE06-D3(BJ)": -0.12, "ωB97M-V": -0.3, "spread": "0.44 eV (244%)"}, "vibrations": "estimated", "log10_prefactor_per_second_at_250_C": 13.0}, "log10_rate_of_the_fastest_reaction_per_site_per_second": {"r²SCAN+rVV10": [-18.6, -15.3, -14.5], "rev-vdW-DF2": [-19.3, -16.1, -14.9], "optB88-vdW": [-14.1, -11.9, -12.0], "HSE06-D3(BJ)": [-18.5, -15.4, -14.9], "ωB97M-V": [-20.1, -16.5, -13.8], "spread": [6.0, 4.6, 2.9]}}}, "precursor_on_a_layer_with_one_molecule_missing": {"Ru(0001)": {"note": "These take the layer as given, though r²SCAN+rVV10 doesn't show it to stay at 150 or 250 or 350 °C.", "cell": "1.57 nm², with 152 atoms in the slab and its layer, 2×2 k-points and a cutoff of 510 eV", "not_searched": ["No further reaction was searched, since in the learned potential the precursor reacts freely with the face itself."], "whole_molecule": {"shortest_distances_Å": {"its C to the face's Ru": 2.14, "its Ru to the face's Ru": 2.39}, "height_of_its_Ru_above_the_undisturbed_layer's_highest_heavy_atom_Å": -2.7, "bader_charge_of_the_bound_molecule_e": -0.71, "binding_energy_eV": {"r²SCAN+rVV10": -2.06, "rev-vdW-DF2": -1.63, "optB88-vdW": -1.68, "spread": "0.43 eV (21%)"}, "vibrations": "estimated", "desorption": {"log10_prefactor_per_second_at_250_C": 19.2, "log10_rate_constant_per_second": {"r²SCAN+rVV10": [-5.1, -0.5, 2.7], "rev-vdW-DF2": [0.0, 3.7, 6.2], "optB88-vdW": [-0.7, 3.1, 5.7], "spread": [5.1, 4.2, 3.5]}}}, "fastest_reaction_by_r²SCAN+rVV10_at_250_C": {"equation": "Ru(C₆H₆)(chd) → C₁₂H₁₃Ru* + H*, by C–H scission", "sort": "scission of one of its C–H bonds", "lengths_at_its_top_Å": {"C–H, parting": 1.49}, "barrier_eV": {"r²SCAN+rVV10": 0.2, "rev-vdW-DF2": 0.2, "optB88-vdW": 0.28, "spread": "0.08 eV (40%)"}, "top_eV": {"r²SCAN+rVV10": -1.85, "rev-vdW-DF2": -1.43, "optB88-vdW": -1.4, "spread": "0.45 eV (24%)"}, "reaction_energy_eV": {"r²SCAN+rVV10": -2.52, "rev-vdW-DF2": -2.04, "optB88-vdW": -2.01, "spread": "0.51 eV (20%)"}, "vibrations": "estimated", "log10_prefactor_per_second_at_250_C": 12.8, "notes_on_the_results": {"doubts": ["Its own way in had a hump, which isn't counted, since in the learned potential another pose gets to the face more easily. No path between the two was searched."]}}, "log10_rate_of_the_fastest_reaction_per_site_per_second": {"r²SCAN+rVV10": [4.2, 4.2, 4.1], "rev-vdW-DF2": [4.2, 4.2, 4.1], "optB88-vdW": [4.2, 4.2, 4.1], "spread": [0.0, 0.0, 0.0]}}, "SiOCH": "The cell holds one molecule, so this is the clean surface."}, "comparison": {"about": "These are calculated steps on ideal slabs, and no forecast of whether or where a film grows, even where the methods agree. A rule that we built on such steps called 22 of 50 published cases of selective deposition rightly (44%), where always saying “no selectivity” gets 25. What follows comes from the same states as the rates above. The precursor's uptake is how often an empty site gains it for at least a second. Where the bound molecule stays that long, every collision is assumed to count, less any that a calculated saddle before that state turns back. Otherwise it's the collisions times the chance of its likeliest reaction that leaves its central atom there. It has a range where a product can fall back or carry that atom off, or where the whole molecule, if it ignored its neighbours, would fill most sites but leaves within a second, as the further step that uses that state up takes a second or no time. Where r²SCAN+rVV10 has a by-product leave within that second, its calculated exit is the further step, and gives no range. By our own criterion the inhibitor stays where a lone molecule takes the layer's form within 100 s at 100 Pa, and then can't return to the gas within a second. A form that loses an H to a metal, or an acidic one to a bare metallic nitride's N or a metal's adsorbed O (whose hop to the metal is assumed), stays instead unless it's over 0.2 eV uphill in free energy, with that H adsorbed or gone as H₂ at 0.1 Pa, and always where we lack the H's energy. The layer is then taken to be complete, unless heat removes one of its molecules, or takes one over the top of a scission on a metal (other than a β hydrogen's), within a second, which may only thin it, and the precursor then has no rate. Nor has it where a form that wouldn't last crosses such a top, or loses one of two fragments other than H, sooner than it returns to the gas. Otherwise, where no form stays the surface is taken to be clean, though a few molecules may still break there, and where only another form does, whose layer wasn't calculated, the precursor has no rate. A layer is full by our own cut-off on what a further molecule gains, and a missing molecule's site is as it was before the inhibitor came. Further bonds, cross-links and reactions of a molecule's leftover ligands are left out, and only a few sorts of loss were searched. A form that has given off a by-product is assumed not to return, though on a hydroxylated oxide it might, by taking a neighbouring OH's proton.", "the_inhibitor's_fate": {"Ru(0001)": {"note": "These leave out a possible way of decomposing, which wasn't searched.", "r²SCAN+rVV10": ["thins or decomposes", "thins or decomposes", "thins or decomposes"], "rev-vdW-DF2": ["thins or decomposes", "thins or decomposes", "thins or decomposes"], "optB88-vdW": ["thins or decomposes", "thins or decomposes", "thins or decomposes"]}, "SiOCH": {"note": "These leave out its decomposition, which has no calculated rate.", "r²SCAN+rVV10": ["stays", "stays", "stays"], "rev-vdW-DF2": ["stays", "stays", "stays"], "optB88-vdW": ["stays", "stays", "stays"], "HSE06-D3(BJ)": ["stays", "stays", "stays"], "ωB97M-V": ["stays", "stays", "stays"]}}, "log10_of_the_precursor's_uptake_on_Ru(0001)_over_that_on_SiOCH": {"without the inhibitor": {"r²SCAN+rVV10": ["9.9 to 12.4", "9.2 to 13.8", "8.8 to 14.7"], "rev-vdW-DF2": ["11.1 to 14.4", "10.2 to 15.4", "9.6 to 16.1"], "optB88-vdW": ["7.2 to 10.0", "7.1 to 11.8", "6.9 to 13.1"], "spread": [4.4, 3.6, 3.0]}}, "at_250_C": {"the inhibitor": "By r²SCAN+rVV10, on Ru(0001) the inhibitor thins or decomposes, and on SiOCH it stays. On Ru(0001) heat breaks up a better-held molecule of the layer in very roughly 10^-11 s (C₆H₁₇N₂Si* → CH₂* + C₅H₁₅N₂Si*, -0.6 eV), though its fragments may rejoin. What that leaves can differ from the calculated gap. On Ru(0001) H₂ removes a better-held molecule of the layer in about 10^-2 s (C₆H₁₇N₂Si* + H₂ → SiMe₂(NMe₂)₂ + H*, +0.6 eV), which may only thin it, as it's crowded. What that leaves can differ from the calculated gap. On SiOCH one more molecule would still lower the free energy, by about 0.5 eV, so a real layer may be denser, and may block better. On SiOCH the layer that we call full hides only 26% of the face, not counting any groups of the face's own. On SiOCH each of its molecules keeps a reactive group on its Si, whose further reactions are left out. On SiOCH no rate is given for the layer's loss by heat.", "without the inhibitor": "By r²SCAN+rVV10, on Ru(0001) the precursor binds by 4.0 eV and stays, and is assumed to be taken up at every collision, which is an upper limit, as any barrier on its way in is left out. On Ru(0001) its bound state already has a bond far longer than in the gas, and so is partly reacted. On SiOCH the precursor is taken up by reacting (O–H* + Ru(C₆H₆)(chd) → O–Ru(C₆H₆)(chd·H)*), at about 10^-10 s⁻¹, or at about 10^-5 s⁻¹ if that product, which can fall back, is used up at once. On SiOCH that reaction may have an easier way than the one that is given, so the rate may be too low. Its calculated uptake is at least tenfold faster on Ru(0001) by all 3 methods."}}}